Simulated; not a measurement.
{"formula": "Tb2Ti2O7", "space_group": "Fd-3m", "property": "Seebeck coefficient against doping and temperature", "of": {"carriers": "electrons"}, "method": {"name": "Boltzmann equation at a constant relaxation time, on HSE06's bands without spin–orbit coupling, as our own script fitted them to its levels and r²SCAN's", "program": "Our DFT code and BoltzTraP2 26.3.1", "known_error": "In our only tests with gaps over 1 eV in r²SCAN, on three oxides and TiCoSb, whose gaps reach 2.2 eV, it fell short of all 14 measured coefficients, typically by a third. Those tests were with spin–orbit coupling."}, "notes": ["BoltzTraP2 interpolated the bands from 72 k-points that symmetry leaves distinct, and misses further points near the edges by about 3 meV.", "Each mass is that of one parabolic band with as many electrons and the same conductivity or Seebeck coefficient.", "While one sign of carrier conducts, the coefficient depends on how the relaxation time changes with energy, and not on its length. The second set of values has scattering in proportion to the density of states, which in doped crystals missed measurements by more, nearly always falling short, and sometimes had the wrong sign.", "Doping only moves the Fermi level in the static crystal's bands, which is crude at 10²¹ per cm³. Phonon drag and polarons are left out, and whether the crystal can be so doped or so heated isn't calculated.", "The remaining notes are on the crystal's structure and ground state.", "A real form can lie above another if it is made at high pressure or temperature. DFT can also misrank two forms, as r²SCAN puts rutile above anatase, and hcp Co above bcc.", "Tb is calculated as trivalent, with its 4f electrons held in the core, so their moment and levels are left out. Its PAW file is pslibrary's, regenerated with an added f projector that was set by agreement with VASP.", "Tb's filled 4f level can really lie above the anions' bands, and narrow the gap greatly.", "The gap in r²SCAN is usually too narrow, unless a real 4f level lies inside it."], "values": {"net_doping_per_cm3": [1e+18, 1e+19, 1e+20, 1e+21], "seebeck_coefficient_microvolt_per_K": {"300 K": [-545, -349, -170, -83], "600 K": [-693, -495, -306, -162], "900 K": [-794, -596, -400, -223]}, "seebeck_coefficient_with_scattering_by_density_of_states_microvolt_per_K": {"300 K": [-477, -281, -104, 18], "600 K": [-589, -392, -199, -35], "900 K": [-675, -477, -280, -97]}, "conductivity_over_relaxation_time_1e18_per_ohm_m_s": {"300 K": [0.026, 0.26, 2.4, 15], "600 K": [0.016, 0.16, 1.5, 11], "900 K": [0.0093, 0.093, 0.91, 7.7]}, "fermi_level_above_the_conduction_band_bottom_eV": {"300 K": [-0.1, -0.04, 0.04, 0.16], "600 K": [-0.28, -0.16, -0.04, 0.1], "900 K": [-0.51, -0.33, -0.15, 0.03]}, "conductivity_mass_in_electron_masses": {"300 K": [1.1, 1.1, 1.2, 1.9], "600 K": [1.8, 1.8, 1.9, 2.6], "900 K": [3.0, 3.0, 3.1, 3.7]}, "seebeck_mass_in_electron_masses": {"300 K": [1.5, 1.5, 1.6, 2.9], "600 K": [2.3, 2.4, 2.5, 3.4], "900 K": [3.4, 3.4, 3.5, 3.9]}, "highest_power_factor_over_relaxation_time_1e10_W_per_m_K2_s": {"300 K": 10, "600 K": 28, "900 K": 38}, "doping_at_that_power_factor_per_cm3": {"300 K": 1e+21, "600 K": 1e+21, "900 K": 1e+21}, "seebeck_coefficient_at_that_power_factor_microvolt_per_K": {"300 K": -83, "600 K": -162, "900 K": -223}, "with_a_coefficient_of_at_least_100_microvolt_per_K": {"highest_power_factor_over_relaxation_time_1e10_W_per_m_K2_s": {"300 K": 7.4}, "doping_at_that_power_factor_per_cm3": {"300 K": 4e+20}, "seebeck_coefficient_at_that_power_factor_microvolt_per_K": {"300 K": -101}}, "gap_of_these_bands_eV": 4.49}, "structure": {"origin_choice": 2, "cell": {"a": 10.119}, "sites": [["Tb", "16c", 0, 0, 0], ["Ti", "16d", 0.5, 0.5, 0.5], ["O", "8a", 0.125, 0.125, 0.125], ["O", "48f", 0.4208, 0.125, 0.125]], "relaxed_in": "r²SCAN", "starting_structure": "a calculated one from the Materials Project"}, "ground_state": {"method": "r²SCAN", "program": "our DFT code", "energy_above_hull_meV_per_atom": 16, "magnetic_order_without_4f_moments": "none"}, "notes_on_the_results": {"notes": ["The bands are r²SCAN's, corrected by a fit to HSE06's own levels at 46 k-points. Near the edges the fit misses a point that is left out of it by about 3 meV, on average.", "The bands have a gap of 4.49 eV, against a gap of 3.28 eV in r²SCAN. The 4f electrons of Tb are held in the core. That leaves out their moments, which would scatter the carriers, and their levels, which may lie in the gap and trap them.", "Within 0.3 eV of their bottom, the conduction bands have minima at Γ (one valley, shared by 2 bands), at Γ (one valley, shared by 4 bands, 0.23 eV higher) and at a point near k = (0.62, 0.62, 0.01) (12 valleys, 0.24 eV higher). Here k is in the reciprocal axes of the conventional cell. Valleys with a barrier of under 15 meV between them count as one.", "These bands leave out spin–orbit coupling, which our DFT code can't give with the PAW files that we made to hold 4f in the core. It would change the coefficient wherever it splits or moves a band's edge, and may well split the electrons', which several bands share. In VASP's r²SCAN, the bands have a gap of 3.28 eV with it, and a gap of 3.28 eV without.", "The highest power factor is sought among the dopings of 10¹⁷ to 10²¹ per cm³ that give the coefficient the carriers' own sign, and leave the Fermi level within 0.5 eV of the gap. At 300, 600 and 900 K it is still rising at one of those limits. At 300 K its coefficient is under 100 μV/K in size, so the carriers' own conduction of heat would leave a poor thermoelectric.", "The remaining notes are on the crystal's structure and ground state.", "The crystal lies 16 meV per atom above another structure of this formula, one from the Materials Project in space group P2_1."]}, "run_times": {"this_property": ["Our DFT code, r²SCAN single point with band energies, 4 runs (22 atoms, 4×4×4 k-mesh): from 14 s (bands at 3 k-points) to 37 s (bands at 16 k-points) on 4 vCPUs (Intel Xeon), summing to 99 s.", "Our DFT code, r²SCAN single point with band energies (22 atoms, 4×4×4 k-mesh, bands at 72 k-points): 10 s on 16 vCPUs (Intel Xeon).", "Gaussian-process model of a hybrid's correction to the bands, 3 runs: 1 to 5 s each on 4 vCPUs (Intel Xeon), summing to 8 s.", "Our DFT code, HSE06 single point with band energies, 2 runs (22 atoms, 16 k-points, light settings): 2.1 min (bands at 19 k-points) and 4.0 min (bands at 24 k-points) on 16 vCPUs (Intel Xeon).", "BoltzTraP2, band interpolation and Boltzmann transport (22 atoms, 21 bands, 72 irreducible k-points): 16 s on 4 vCPUs (Intel Xeon).", "BoltzTraP2, band interpolation and search for valleys (22 atoms, 21 bands, 72 irreducible k-points): 5 s on 4 vCPUs (Intel Xeon).", "Together these used 1.8 vCPU-hours."]}}